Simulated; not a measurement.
{"formula": "Sc2Fe2CP2", "space_group": "C2/m", "property": "band gap", "method": {"name": "HSE06, without phonons or spin–orbit coupling", "program": "dft", "known_error": "In our tests HSE06 closed several narrow gaps, of up to 0.3 eV, and an optical one of 0.75 eV. A zero can also be false where the real crystal has a lower symmetry."}, "notes": ["The run keeps the crystal's symmetry, so it could miss a gap that needs orbitals or charges to order.", "The remaining notes are on the crystal's structure and ground state.", "r²SCAN puts the magnetic metals Cr, Fe and Co too low in energy beside many of their compounds, so one that has been made can seem unstable, most of all where that element is among its competing phases."], "caution": "Some of these results are doubtful; see the notes after them.", "values": {"band_gap_eV": 0.0}, "structure": {"cell": {"a": 10.121, "b": 3.657, "c": 6.255, "beta": 127.63}, "sites": [["Sc", "4i", 0.4363, 0, 0.7004], ["Fe", "4i", 0.2026, 0, 0.0921], ["C", "2a", 0, 0, 0], ["P", "4i", 0.1626, 0, 0.6973]], "relaxed_in": "r²SCAN", "starting_structure": "a calculated one from the Alexandria database"}, "ground_state": {"method": "r²SCAN", "program": "dft", "energy_above_hull_meV_per_atom": 137, "band_gap_eV": 0.0, "magnetic_order": "antiferromagnetic"}, "notes_on_the_results": {"notes": ["The moments change markedly in HSE06: one on Fe is 1.92 μB, against 0.90 μB in r²SCAN.", "In a metal a hybrid usually overstates the moments of d electrons, so the larger moment needn't be the right one.", "The remaining notes are on the crystal's structure and ground state.", "DFT often gives a metal weak moments that the real one lacks, so this one's may not be real."]}, "run_times": {"this_property": ["HSE06 single point with band energies (14 atoms, 100 k-points, bands at 12 k-points, spin-polarised): 1.8 min on 16 vCPUs (AMD EPYC).", "HSE06 single point (14 atoms, 100 k-points, spin-polarised): 69 s on 16 vCPUs (AMD EPYC).", "Together these used 47 vCPU-minutes."]}}